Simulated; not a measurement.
{"formula": "NaLaCoWO6", "space_group": "P2_1", "property": "orbital make-up of the electronic states", "method": {"name": "r²SCAN+U (U = 2.3 eV on Co and 3 eV on W), with Löwdin's projections of the states", "program": "our DFT code", "known_error": "In our tests on eleven compounds of Cr to Ni, VASP's U, which acts on other orbitals than our DFT code's, gave the d states 1 to 9 points more of the valence edge, in one made the lowest empty state another band's, and moved the d states' centre up by up to 0.4 eV and the anion's p down by up to 0.6 in the five where those were compared, while another choice of orbitals often changes a share by 10 to 60% of itself."}, "notes": ["Our DFT code projects the states on free atoms' orbitals, made orthogonal by Löwdin's method, and our own script averages over energy, so counts and shares are approximate.", "A shell's centre is the mean energy of the middle 80% of its filled states, over all its element's atoms, and its marks are the means around their 10% and 90% points. Its count includes its share of the bonds, so a formally empty shell has one too.", "What a shell has below the lowest energy that is counted, as in the 2s bands of N, O and F, is left out, so its count can be short.", "Energies are from the valence-band top, and states are counted down to −12 eV. A shell may have gaps between its marks, so its centre is a mean and needn't be a level. Weight in a distant band can pull a mark far out, and the centre too.", "The U lowers the filled states of the shell that it acts on and raises the empty ones, so these figures depend on its size.", "The shares of the highest filled and the lowest empty state are means over any states that are degenerate with them. Those within 0.3 eV can differ, since a flatter band nearby can outweigh that state.", "The rest of the states lies in shells that aren't named, such as most elements' outer s, or in no orbital, as between the atoms. Most metals' empty p shells aren't projected on, so their neighbours' counts and shares take in part of that weight.", "The d shell of La is wide enough to take in part of the neighbours' states, so its weight in the filled states can be too high.", "The f shell of La is empty in the free atom, so its count is mixed in from other states, and its weight in the filled states depends much on the projection.", "These states are calculated without spin–orbit coupling, which would split W 5d.", "The remaining notes are on the crystal's structure and ground state.", "In our tests on oxides, the gap in r²SCAN with a U missed measured ones by 0.5 eV on average, and was about as often too wide as too narrow.", "r²SCAN+U can choose the wrong magnetic order, or give one to a crystal that really has none.", "With a U, an order of the d orbitals can distort a crystal far more than it really does."], "caution": "The crystal's structure or ground state is in some doubt; see the notes after the results.", "structure": {"cell": {"a": 5.524, "b": 5.552, "c": 7.9, "beta": 90.35}, "sites": [["Na", "2a", 0.2409, 0, 0.4995], ["La", "2a", 0.2542, 0.9418, 0.9987], ["Co", "2a", 0.2514, 0.4725, 0.2544], ["W", "2a", 0.248, 0.4732, 0.7297], ["O", "2a", 0.0215, 0.7696, 0.2785], ["O", "2a", 0.0544, 0.751, 0.7161], ["O", "2a", 0.1752, 0.4874, 0.992], ["O", "2a", 0.3303, 0.4512, 0.5088], ["O", "2a", 0.4612, 0.2099, 0.7995], ["O", "2a", 0.4833, 0.1851, 0.202]], "relaxed_in": "r²SCAN+U (U = 2.3 eV on Co and 3 eV on W)", "starting_structure": "a calculated one from the Open Quantum Materials Database"}, "values": {"filled_shells": {"La 5d": {"electrons_per_atom": 1.1, "centre_eV": -3.32, "lower_mark_eV": -5.5, "upper_mark_eV": -1.4}, "La 4f": {"electrons_per_atom": 0.2, "centre_eV": -2.27, "lower_mark_eV": -4.7, "upper_mark_eV": -1.0}, "Co 3d": {"electrons_per_atom": 7.1, "centre_eV": -2.51, "lower_mark_eV": -5.3, "upper_mark_eV": -0.2}, "W 5d": {"electrons_per_atom": 3.0, "centre_eV": -4.91, "lower_mark_eV": -6.0, "upper_mark_eV": -3.1}, "O 2p": {"electrons_per_atom": 4.9, "centre_eV": -2.97, "lower_mark_eV": -5.5, "upper_mark_eV": -1.1}}, "shares_within_0.3_eV_of_the_valence_band_top_percent": {"Co 3d": 64, "O 2p": 32, "W 5d": 1, "La 5d": 1, "the rest": 1}, "shares_within_0.3_eV_of_the_conduction_band_bottom_percent": {"Co 3d": 39, "W 5d": 38, "O 2p": 14, "La 5d": 3, "La 4f": 2, "the rest": 4}, "shares_of_the_highest_filled_state_percent": {"Co 3d": 59, "O 2p": 38, "La 5d": 1, "the rest": 1}, "shares_of_the_lowest_empty_state_percent": {"Co 3d": 42, "W 5d": 38, "O 2p": 13, "La 5d": 2, "La 4f": 1, "the rest": 4}}, "ground_state": {"method": "r²SCAN+U", "program": "our DFT code", "energy_above_hull_meV_per_atom": 0, "magnetic_order": "antiferromagnetic"}, "notes_on_the_results": {"notes": ["The remaining notes are on the crystal's structure and ground state.", "The crystal's relaxation began in space group P2_1/m with 20 atoms in the primitive cell, and didn't keep that symmetry.", "The electrons with a U may settle in several states, and this is the lowest that a search found in this cell."]}, "run_times": {"this_property": ["Our DFT code, r²SCAN+U single point with density of states (40 atoms, 45 k-points, 360-point k-mesh for the density of states, spin-polarised): 8.4 min on 16 vCPUs (AMD EPYC)."]}}